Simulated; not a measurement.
{"material": "amorphous SiO₂/largely crystalline HfO₂ with an oxide layer of 50% La and 50% Mo", "family": "dipole layers between amorphous silica and largely crystalline hafnia", "design": {"dopant": "La", "codopant": "Mo", "share": 50}, "added_cations_1e14_per_cm2": {"La": 3.63, "Mo": 3.63}, "method": "Learned potentials made this structure. NEP89 quenched the two films, and PET-MAD relaxed them, and then, with every mass set to 25 u, melted the middle of the stack at 5000 K, held it at 3200 K for 4.5 ps, cooled it to 1400 K in 9 ps and then to 100 K, and relaxed it. r²SCAN at 500 eV (PAW, Γ point, dipole correction) then relaxed it for up to 12 steps, towards 0.12 eV/Å. Atoms tagged 0 stayed where the potentials put them, and those tagged 2 moved as one body. The undoped stacks' and crystalline oxides' values were calculated beforehand in the DFT code, with the same PAW files. A threshold shift is the vacuum step of a blank, which is the same stack with a layer of HfO₂, less this stack's.", "check_against_measurements": "This method missed its check: for six elements, differences between mean shifts were 0.32 V off, where 0.25 was allowed and predicting no change gives 0.44. That supports a large change's direction, and not its size. The other quantities are unchecked. No measured shift was compared for Mo.", "limits": "There is no silicon channel, gate metal or fixed charge, and the layer was put at the interface by hand. The potentials have no explicit long-range electrostatics. PET-MAD's energies favour large dipoles more than r²SCAN's do, so it probably exaggerates differences between layers. The slab's free faces can set its gap. The melt's height is fixed by an assumed volume for each oxide, which the added thickness mostly repeats.", "note": "This is one small glass. Its step scatters from glass to glass by 0.6 to 1.2 V, depending on the layer, so only the mean of many is a prediction. A state's shares are as the DFT code divides it among the atoms, and another division would give other shares.", "zero_of_the_shifts": "The blank only adds HfO₂ to HfO₂, which should shift nothing, yet its vacuum step lies 0.26 ± 0.05 V from that of the stack with no layer, for an unknown cause. So the zero of these shifts is unsure by about that much, and those from the blank were mostly more negative than the measured ones.", "threshold_shift_of_all_cells_V": {"mean": -0.446, "standard_error": 0.066, "cells": 127, "mean_from_the_stack_with_no_layer": -0.179}, "r2SCAN": {"vacuum_step_hafnia_less_silica_eV": 0.392, "slab_gap_eV": 2.253, "highest_filled_state_shares": {"O": 0.96, "Si": 0.02, "Hf": 0.01, "Mo": 0.01, "La": 0.01}, "lowest_empty_state_shares": {"O": 0.39, "Si": 0.02, "Hf": 0.04, "Mo": 0.54, "La": 0.01}, "threshold_shift_V": -2.036, "largest_force_left_eV_per_angstrom": 0.101, "dopants": {"La": {"effective_coordination_number": 5.77, "oxygen_bond_angstrom": 2.424, "share_of_its_oxygens_on_Si": 0.29, "share_of_its_oxygens_on_Hf": 0.42}, "Mo": {"effective_coordination_number": 4.18, "oxygen_bond_angstrom": 1.791, "share_of_its_oxygens_on_Si": 0.11, "share_of_its_oxygens_on_Hf": 0.39}}, "Si_O_Si_bridges": 43, "oxygens_on_one_Si": 9, "O_O_bonds": 0}, "structure_from_the_learned_potentials": {"cell_angstrom": [10.5, 10.5, 30.0], "elements": "O O O O O O Si Si Si O O O Si O Si Si Si Si O O O O O Si O O O Si O O Si O O O Si O O O Si O O Si O O O O O Si Si O Si O O O O O Si O O Si O Si O Si Si Si O O Si O O O O Hf Hf O Hf Hf O O Hf O O O Hf O O O O O O O Hf O Hf O O O O O Hf Hf O O O Hf Hf Hf O Hf O Hf O O O Hf O Hf O O O O O Hf O O O O O Hf O O Hf O Hf O O O Hf O O Hf Hf O O O O O O O O Mo O O O O O O O O La O La La La O Mo O Mo Mo", "tags": "11001100000011010001100001110101101101101100000100001011100001010101011112222112122221212122212121222122211211112112121221211112221211111111221211111111111111111111111111", "positions_angstrom": [[9.603, 6.512, 10.053], [1.159, 2.862, 13.391], [2.245, 6.961, 5.858], [9.739, 0.756, 5.071], [9.618, 3.143, 9.642], [7.855, 1.908, 11.189], [4.377, 3.445, 6.639], [8.325, 4.834, 6.42], [2.793, 5.748, 6.786], [3.972, 4.904, 6.007], [1.731, 2.239, 8.709], [9.006, 8.667, 5.399], [7.665, 8.54, 12.488], [6.686, 10.29, 10.261], [6.05, 4.673, 8.647], [8.305, 3.338, 10.601], [5.438, 9.182, 6.475], [8.047, 7.608, 6.196], [8.058, 1.578, 6.842], [2.823, 1.231, 12.231], [8.832, 2.543, 13.952], [2.16, 9.079, 7.608], [0.265, 2.458, 6.648], [9.608, 6.411, 8.43], [4.755, 3.789, 8.199], [7.038, 4.005, 9.757], [0.516, 1.994, 16.035], [4.727, 8.067, 11.994], [3.973, 8.956, 5.8], [1.349, 4.741, 16.107], [6.451, 1.424, 6.72], [5.457, 1.25, 12.055], [0.588, 1.635, 11.089], [10.213, 9.863, 7.278], [6.923, 0.696, 11.62], [1.404, 4.139, 10.486], [1.187, 9.284, 5.201], [5.684, 6.157, 9.221], [4.082, 0.474, 11.671], [9.506, 5.06, 7.532], [7.49, 10.185, 12.773], [1.229, 1.415, 12.569], [5.422, 9.258, 8.118], [1.712, 4.614, 7.258], [3.032, 2.526, 6.525], [6.487, 8.022, 6.069], [5.645, 2.652, 6.008], [4.347, 6.976, 9.203], [9.346, 2.083, 5.982], [3.34, 6.514, 8.099], [2.411, 8.58, 6.072], [6.914, 4.845, 7.266], [0.816, 7.465, 11.788], [8.411, 7.38, 7.805], [0.31, 9.179, 9.789], [0.526, 0.281, 13.41], [0.739, 2.791, 9.97], [0.404, 7.352, 8.202], [8.251, 6.157, 5.482], [1.647, 2.975, 7.28], [6.047, 0.08, 5.916], [10.215, 7.98, 10.78], [5.942, 1.275, 8.252], [8.51, 4.061, 13.635], [10.173, 9.781, 5.657], [5.515, 0.037, 9.19], [8.738, 3.546, 5.498], [4.139, 0.251, 10.022], [0.667, 8.96, 8.222], [7.216, 4.8, 14.236], [8.861, 8.55, 11.419], [6.297, 8.032, 11.717], [7.185, 4.555, 19.382], [2.035, 4.415, 23.396], [9.032, 4.409, 23.403], [0.283, 0.273, 23.105], [0.288, 6.998, 24.498], [8.078, 6.326, 15.329], [3.528, 9.244, 19.286], [7.286, 5.524, 23.118], [9.167, 0.259, 19.369], [7.286, 0.275, 23.112], [5.537, 5.855, 24.929], [0.267, 2.995, 22.914], [3.784, 1.745, 24.498], [7.701, 7.256, 18.879], [2.033, 0.605, 24.915], [5.503, 3.999, 21.359], [5.532, 3.043, 24.882], [9.091, 5.574, 17.246], [2.043, 8.298, 24.861], [3.802, 8.247, 22.909], [0.279, 1.747, 24.497], [7.284, 9.745, 19.453], [3.793, 7.0, 24.497], [7.25, 1.455, 15.735], [9.039, 8.296, 24.875], [0.597, 4.178, 19.199], [2.039, 5.858, 24.921], [2.026, 3.045, 24.864], [5.538, 9.66, 23.393], [0.182, 8.017, 20.8], [9.035, 0.6, 24.922], [3.788, 0.275, 23.103], [5.543, 8.297, 24.872], [7.267, 3.008, 20.714], [5.221, 10.476, 19.153], [5.538, 4.409, 23.405], [3.138, 2.673, 15.551], [3.923, 2.724, 20.796], [2.005, 4.185, 21.29], [8.926, 5.556, 19.317], [5.53, 0.6, 24.92], [9.101, 9.414, 21.196], [1.964, 9.317, 21.323], [7.282, 1.746, 24.505], [5.323, 1.488, 17.673], [9.034, 9.659, 23.396], [9.133, 7.987, 16.114], [9.041, 5.853, 24.926], [3.792, 2.996, 22.916], [3.955, 7.67, 10.537], [3.79, 5.522, 23.113], [1.949, 0.194, 19.805], [0.393, 1.407, 19.226], [7.906, 2.071, 18.626], [5.436, 9.417, 21.226], [9.026, 3.043, 24.88], [7.28, 2.993, 22.92], [2.036, 9.664, 23.389], [5.747, 1.662, 20.439], [0.284, 5.521, 23.112], [3.847, 8.05, 20.849], [1.988, 1.645, 21.222], [0.241, 2.767, 20.795], [9.147, 4.207, 21.102], [8.932, 6.896, 20.973], [3.578, 4.204, 19.38], [7.522, 8.679, 17.427], [8.669, 4.246, 11.92], [0.282, 8.246, 22.912], [7.29, 7.0, 24.504], [7.26, 8.149, 20.749], [7.292, 8.244, 22.914], [2.19, 6.735, 20.867], [5.698, 9.383, 17.536], [3.556, 1.266, 19.336], [0.313, 9.354, 19.27], [8.959, 1.68, 20.899], [4.127, 9.497, 12.349], [4.387, 7.027, 13.158], [3.379, 6.305, 14.564], [2.741, 6.225, 18.301], [6.356, 3.952, 16.847], [6.62, 7.006, 16.456], [7.893, 7.704, 13.799], [2.535, 5.005, 13.743], [0.313, 6.608, 19.26], [4.281, 5.69, 15.877], [2.219, 7.452, 15.164], [0.603, 5.263, 12.245], [8.812, 10.278, 17.414], [5.48, 5.772, 18.153], [9.361, 0.565, 14.971], [0.508, 6.892, 16.903], [9.662, 5.152, 14.172], [6.783, 2.289, 17.179], [5.454, 7.015, 20.316], [2.021, 5.28, 19.632], [1.558, 3.186, 15.27]]}, "structure_after_r2SCAN": {"cell_angstrom": [10.5, 10.5, 30.0], "elements": "O O O O O O Si Si Si O O O Si O Si Si Si Si O O O O O Si O O O Si O O Si O O O Si O O O Si O O Si O O O O O Si Si O Si O O O O O Si O O Si O Si O Si Si Si O O Si O O O O Hf Hf O Hf Hf O O Hf O O O Hf O O O O O O O Hf O Hf O O O O O Hf Hf O O O Hf Hf Hf O Hf O Hf O O O Hf O Hf O O O O O Hf O O O O O Hf O O Hf O Hf O O O Hf O O Hf Hf O O O O O O O O Mo O O O O O O O O La O La La La O Mo O Mo Mo", "tags": "11001100000011010001100001110101101101101100000100001011100001010101011112222112122221212122212121222122211211112112121221211112221211111111221211111111111111111111111111", "positions_angstrom": [[9.599, 6.525, 10.046], [1.13, 2.887, 13.344], [2.245, 6.961, 5.858], [9.739, 0.756, 5.071], [9.593, 3.063, 9.548], [7.865, 1.862, 11.131], [4.377, 3.445, 6.639], [8.325, 4.834, 6.42], [2.793, 5.748, 6.786], [3.972, 4.904, 6.007], [1.731, 2.239, 8.709], [9.006, 8.667, 5.399], [7.632, 8.498, 12.418], [6.685, 10.277, 10.238], [6.05, 4.673, 8.647], [8.307, 3.285, 10.533], [5.438, 9.182, 6.475], [8.047, 7.608, 6.196], [8.058, 1.578, 6.842], [2.821, 1.263, 12.205], [8.777, 2.489, 13.775], [2.16, 9.079, 7.608], [0.265, 2.458, 6.648], [9.608, 6.411, 8.43], [4.755, 3.789, 8.199], [7.031, 3.964, 9.718], [0.28, 2.057, 15.993], [4.714, 8.081, 12.004], [3.973, 8.956, 5.8], [1.234, 4.81, 15.968], [6.451, 1.424, 6.72], [5.464, 1.256, 12.023], [0.578, 1.635, 11.068], [10.213, 9.863, 7.278], [6.921, 0.677, 11.599], [1.312, 4.168, 10.426], [1.187, 9.284, 5.201], [5.665, 6.141, 9.232], [4.077, 0.493, 11.657], [9.506, 5.06, 7.532], [7.462, 10.144, 12.747], [1.221, 1.43, 12.552], [5.422, 9.258, 8.118], [1.712, 4.614, 7.258], [3.032, 2.526, 6.525], [6.487, 8.022, 6.069], [5.645, 2.652, 6.008], [4.304, 6.912, 9.262], [9.346, 2.083, 5.982], [3.34, 6.514, 8.099], [2.411, 8.58, 6.072], [6.914, 4.845, 7.266], [0.817, 7.488, 11.772], [8.411, 7.38, 7.805], [0.316, 9.193, 9.777], [0.535, 0.299, 13.409], [0.708, 2.783, 9.946], [0.404, 7.352, 8.202], [8.251, 6.157, 5.482], [1.647, 2.975, 7.28], [6.047, 0.08, 5.916], [10.216, 8.0, 10.773], [5.942, 1.275, 8.252], [8.46, 4.019, 13.518], [10.173, 9.781, 5.657], [5.51, 0.033, 9.184], [8.738, 3.546, 5.498], [4.133, 0.259, 10.006], [0.667, 8.96, 8.222], [7.131, 4.731, 14.062], [8.846, 8.568, 11.369], [6.261, 8.043, 11.616], [6.961, 4.561, 19.195], [1.747, 4.438, 23.186], [8.744, 4.432, 23.192], [-0.005, 0.297, 22.894], [0.0, 7.022, 24.287], [7.874, 6.233, 15.283], [3.279, 9.3, 19.061], [6.998, 5.547, 22.907], [8.898, 0.29, 19.185], [6.998, 0.298, 22.901], [5.25, 5.878, 24.718], [-0.02, 3.018, 22.703], [3.496, 1.769, 24.287], [7.416, 7.256, 18.691], [1.745, 0.629, 24.704], [5.217, 4.026, 21.133], [5.244, 3.066, 24.671], [8.883, 5.58, 17.062], [1.755, 8.322, 24.65], [3.514, 8.271, 22.698], [-0.009, 1.77, 24.286], [7.007, 9.757, 19.225], [3.505, 7.024, 24.286], [7.109, 1.503, 15.542], [8.751, 8.319, 24.664], [0.285, 4.27, 19.02], [1.751, 5.882, 24.71], [1.739, 3.068, 24.653], [5.25, 9.683, 23.182], [-0.085, 8.072, 20.6], [8.747, 0.624, 24.712], [3.5, 0.298, 22.892], [5.255, 8.32, 24.662], [6.991, 3.017, 20.527], [4.952, 10.545, 18.883], [5.25, 4.433, 23.195], [2.942, 2.644, 15.607], [3.642, 2.763, 20.577], [1.724, 4.206, 21.081], [8.705, 5.572, 19.164], [5.242, 0.623, 24.71], [8.814, 9.446, 20.98], [1.699, 9.354, 21.1], [6.994, 1.77, 24.294], [5.101, 1.62, 17.451], [8.746, 9.683, 23.185], [8.922, 7.98, 15.976], [8.753, 5.876, 24.716], [3.504, 3.019, 22.706], [3.902, 7.614, 10.583], [3.502, 5.546, 22.902], [1.683, 0.254, 19.587], [0.108, 1.458, 19.032], [7.677, 2.084, 18.429], [5.159, 9.45, 21.011], [8.738, 3.067, 24.67], [6.992, 3.016, 22.709], [1.748, 9.687, 23.178], [5.481, 1.686, 20.214], [-0.003, 5.544, 22.901], [3.574, 8.114, 20.636], [1.72, 1.672, 21.008], [-0.032, 2.81, 20.589], [8.875, 4.237, 20.919], [8.667, 6.927, 20.778], [3.283, 4.246, 19.186], [7.263, 8.7, 17.236], [8.68, 4.226, 11.81], [-0.006, 8.269, 22.701], [7.003, 7.023, 24.293], [6.976, 8.175, 20.54], [7.004, 8.268, 22.704], [1.912, 6.761, 20.713], [5.465, 9.488, 17.258], [3.284, 1.327, 19.095], [0.049, 9.401, 19.067], [8.684, 1.709, 20.714], [4.121, 9.517, 12.331], [4.426, 7.074, 13.204], [3.303, 6.307, 14.496], [2.509, 6.32, 18.168], [6.3, 4.048, 16.631], [6.393, 7.024, 16.276], [7.826, 7.591, 13.672], [2.56, 5.027, 13.57], [0.06, 6.678, 19.068], [4.105, 5.623, 15.84], [2.097, 7.45, 15.016], [0.549, 5.282, 12.238], [8.582, 10.29, 17.216], [5.248, 5.754, 18.057], [9.223, 0.537, 14.872], [0.324, 6.946, 16.727], [9.601, 5.078, 14.096], [6.603, 2.354, 16.963], [5.174, 7.049, 20.135], [1.748, 5.35, 19.462], [1.39, 3.192, 15.244]]}, "run_times": ["melt and quench of 2 cells with the learned potential PET-MAD, 64 runs (170 atoms): 2,538 to 6,444 s each on 4 vCPUs (AMD EPYC, Intel Xeon).", "r²SCAN relaxation, 128 runs (170 atoms): 143 to 1,009 s each on 16 vCPUs (AMD EPYC, Intel Xeon).", "HSE06 single point, 4 runs (170 atoms): 505 to 1,265 s each on 16 vCPUs (AMD EPYC, Intel Xeon)."]}